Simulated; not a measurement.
{"formula": "Rb2BaU2O7", "space_group": "I4/mmm", "property": "relaxed structure and formation energy", "method": {"name": "r²SCAN+U (U = 1 eV on uranium)", "program": "dft", "known_error": "On oxides and halides of Ce and uranium in our tests, it missed measured formation enthalpies by 0.04 eV per atom on average."}, "notes": ["A learned potential took the relaxation's first steps, and DFT finished it. No distortion of lower symmetry was looked for, except any that an order of spins or orbitals brings, so the crystal may be unstable against one.", "The values with spin–orbit coupling rest on a further run, with no atom moved and the spins started along c. All the others leave it out.", "The hull is built from a list of measured and predicted phases of these elements, in the same method. Most of those were relaxed by a learned potential and then loosely by DFT, which in a few left the potential's cell as it was.", "The energies of the metals with a U, and of O₂, F₂ and Cl₂, each have a shift that is fitted to measured formation enthalpies.", "A label such as O1 counts that element's sites, in the structure's order.", "The formation energy is relative to bcc Rb, bcc Ba, uranium's fitted energy and O₂'s fitted energy.", "Our list of phases has no other structure of this formula, so none was compared.", "The moments on uranium are the spins alone, without the orbital moment, which opposes the spin and is usually as large or larger. The real moments on uranium, and their order, may be quite different, or they may vanish.", "Uranium has no stable isotope, so this crystal is radioactive.", "Its gap is called direct or indirect in the zone of the magnetic cell, which is twice as large as the crystal's primitive cell and folds its bands.", "The formation energy isn't corrected for spin–orbit coupling.", "In our tests on UO₂, CeO₂ and CeF₃, the gap in r²SCAN+U was about 1 to 3 eV too narrow (against the measured gaps in Chen and Kaltsoyannis, J. Phys. Chem. C 126, 11426, 2022; Lukens et al., Chemical Science, 2023; and Itoh et al., Journal of Luminescence, 2009).", "With spin–orbit coupling a gap in r²SCAN+U is usually too narrow, so it needn't be nearer the real one than the gap without.", "r²SCAN+U can choose the wrong magnetic order, or give one to a crystal that really has none."], "caution": "Some of these results are doubtful; see the notes after them.", "values": {"formation_energy_eV_per_atom": -3.163, "energy_above_hull_meV_per_atom": 0, "band_gap_eV": 2.44, "gap_is_direct": false, "least_direct_gap_eV": 2.46, "density_g_per_cm3": 6.78, "volume_Å3_per_atom": 18.29, "magnetic_order": "antiferromagnetic", "kind_of_order_is_decided_in_this_method": true, "net_moment_μB_per_formula_unit": 0.0, "band_gap_with_spin_orbit_eV": 2.02, "dimensions_of_bonding": 3, "is_polar": false, "nearest_neighbours_Å": {"U–O": 1.98, "Rb–O": 2.84, "Ba–O": 2.95}, "neighbours": {"Rb": "9 O (1 at 2.84, 4 at 3.11 and 4 at 3.26 Å)", "Ba": "12 O (8 at 2.95 and 4 at 3.10 Å) [BaO₁₂ cuboctahedron]", "U": "6 O (1 at 1.98, 1 at 2.19 and 4 at 2.20 Å) [UO₆ octahedron, uneven bonds, angles 84 to 96°]", "O1": "2 U at 2.19 Å (180° apart) and 4 Ba at 3.10 Å", "O2": "1 U at 1.98 Å and 5 Rb (1 at 2.84 and 4 at 3.11 Å)", "O3": "2 U at 2.20 Å (169° apart), 2 Ba at 2.95 Å and 2 Rb at 3.26 Å"}, "shortest_distances_of_other_pairs_Å": {"Ba–U": 3.8, "Rb–U": 3.8}, "lowest_mixture_of_other_formulas": [{"formula": "RbBaUO4", "space_group": "I4mm", "share_of_atoms": 0.583, "formation_energy_eV_per_atom": -3.132, "structure_is_from": "Alexandria"}, {"formula": "RbUO3", "space_group": "Pm-3m", "share_of_atoms": 0.417, "formation_energy_eV_per_atom": -3.158, "structure_is_from": "the Materials Project"}], "energy_above_that_mixture_meV_per_atom": -21}, "structure": {"cell": {"a": 4.386, "c": 22.818}, "sites": [["Rb", "4e", 0, 0, 0.1927], ["Ba", "2a", 0, 0, 0], ["U", "4e", 0, 0, 0.4039], ["O", "2b", 0, 0, 0.5], ["O", "4e", 0, 0, 0.3171], ["O", "8g", 0, 0.5, 0.0867]], "relaxed_in": "r²SCAN+U (U = 1 eV on uranium)", "before_relaxation": {"source": "a calculated one from the Alexandria database", "space_group": "I4/mmm", "cell": {"a": 4.408, "c": 23.093}, "sites": [["Rb", "4e", 0, 0, 0.1928], ["Ba", "2a", 0, 0, 0], ["U", "4e", 0, 0, 0.4045], ["O", "2b", 0, 0, 0.5], ["O", "4e", 0, 0, 0.3182], ["O", "8g", 0, 0.5, 0.0868]]}}, "notes_on_the_results": {"notes": ["Through its 12 O, Ba shares faces with 4 Ba and 8 U, and corners with 4 Ba. Through its 6 O, U shares faces with 4 Ba, and corners with 5 U (U–O–U 169 to 180°). That count leaves out Rb.", "The relaxed crystal is itself among the listed phases, one from Alexandria.", "Occupations of the f shells' natural orbitals, out of 1 for each spin, with U = 1 eV on uranium: U, majority 1.00, 0.30, 0.19 × 2, 0.09 × 2, 0.07 and minority 0.22, 0.15 × 2, 0.09 × 2, 0.07, 0.00. These 5f orbitals are found without spin–orbit coupling, which would mix them, so the real states are combinations of them.", "The electrons with a U may settle in several states, and this is the lowest that a search found in this cell."]}, "run_times": {"relaxation_and_ground_state": ["The learned potential PET-OMat, first guess at the structure, which DFT may not use (12 atoms): 8 s on 4 vCPUs (Intel Xeon).", "r²SCAN+U single point, 16 runs: from 5 s (12 atoms, 25 k-points, light settings) to 51 s (24 atoms, 32 k-points, spin-polarised, light settings) on 4 vCPUs, summing to 6.2 min.", "r²SCAN+U single point, 3 runs (24 atoms, spin-polarised): from 21 s (36 k-points, light settings) to 59 s (100 k-points) on 16 vCPUs (Intel Xeon), summing to 1.8 min.", "r²SCAN+U search for the lowest filling of the orbitals, 2 runs (spin-polarised, light settings): 9 s (12 atoms, 25 k-points) and 23 s (24 atoms, 9 k-points) on 4 vCPUs (AMD EPYC).", "r²SCAN+U relaxation (12 atoms, 49 k-points, spin-polarised, 8 steps): 56 s on 4 vCPUs (AMD EPYC).", "r²SCAN+U single point with band energies, 3 runs (24 atoms, spin-polarised): from 22 s (24 k-points, bands at 11 k-points) to 86 s (100 k-points, bands at 48 k-points) on 16 vCPUs (Intel Xeon), summing to 2.4 min.", "r²SCAN+U+SOC single point with band energies, 2 runs (24 atoms, 24 k-points): 4.5 min (bands at 11 k-points) and 26 min (with a search for the band edges over many further k-points) on 16 vCPUs (Intel Xeon).", "Together these used 9.8 vCPU-hours."]}}